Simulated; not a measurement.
{"formula": "Rb3Nd2SmO6", "space_group": "C2/m", "property": "refractive index and optical absorption", "method": {"name": "r²SCAN by independent particles, moved to HSE06's gap, without excitons, local fields, phonons or spin–orbit coupling", "program": "our DFT code", "known_error": "We have no test with 4f electrons held in the core, and in our tests on 54 other crystals with direct gaps over 1.2 eV, it missed the refractive index measured below the gap by 3% on average."}, "notes": ["The 4f electrons of Nd and Sm are held in the core, so every transition from or to them is missing, and the real crystal can absorb light below these onsets.", "Coordinates of k are in the reciprocal axes of the conventional cell.", "The remaining notes are on the crystal's structure and ground state.", "Nd and Sm are calculated as trivalent, with their 4f electrons held in the core, so those moments and levels are left out. Their PAW files are pslibrary's, regenerated with an added f projector that was set by agreement with VASP.", "Sm's empty 4f level may really lie below the conduction band, and narrow the gap.", "The gap in r²SCAN is usually too narrow, unless a real 4f level lies inside it."], "values": {"refractive_index_at_long_wavelengths": 1.85, "electronic_permittivity": 3.44, "refractive_index_at_589_nm": 1.89, "refractive_index_at_589_nm_by_polarisation": {"perpendicular to the ab plane": 1.83, "along a": 1.92, "along b": 1.92}, "birefringence_at_long_wavelengths": 0.079, "birefringence_at_589_nm": 0.086, "abbe_number": 36, "onset_of_direct_absorption_at_1_per_μm_eV": 4.95, "onset_above_band_gap_eV": 0.08, "onset_of_direct_absorption_at_10_per_μm_eV": 5.33, "direct_absorption_at_589_nm_per_μm": 0, "efficiency_of_an_ideal_solar_cell_0.5_μm_thick_by_direct_absorption_percent": 0.0}, "structure": {"cell": {"a": 6.278, "b": 10.874, "c": 6.88, "beta": 107.71}, "sites": [["Rb", "2a", 0, 0, 0], ["Rb", "4g", 0, 0.3339, 0], ["Nd", "4h", 0, 0.1667, 0.5], ["Sm", "2d", 0, 0.5, 0.5], ["O", "4i", 0.2314, 0, 0.6816], ["O", "8j", 0.2251, 0.3354, 0.6816]], "relaxed_in": "r²SCAN", "starting_structure": "a calculated one from the Alexandria database"}, "ground_state": {"method": "r²SCAN", "program": "our DFT code", "energy_above_hull_meV_per_atom": 1, "magnetic_order_without_4f_moments": "none"}, "notes_on_the_results": {"notes": ["Every transition is moved up by 1.00 eV, which makes the least direct gap 4.93 eV, as in HSE06. The band gap in HSE06 is 4.86 eV, and without phonons nothing is absorbed between the two.", "The transition across r²SCAN's least direct gap, at the zone-boundary point k = (0.5, 0.5, −0.5), is weak: its Kane energy 2|p|²/m is 0.98 eV, as a mean over polarisations. That is summed over the 3 transitions within about 0.03 eV of the lowest. The first transition at that point whose mean Kane energy is 1 eV or more lies 2.73 eV higher.", "The polarisations' onsets lie close together: their spread, from where one reaches 1 per μm to where all do, is 0.02 eV.", "Up to 12 eV, the mean ε₂, smoothed by 0.1 eV, has peaks of 3.2 at 7.4 eV and 4.9 at 9.7 eV.", "The onsets share the error of HSE06's gap. In our tests on crystals other than halides to which it gave 4 to 6 eV, HSE06 missed 14 measured band gaps by 0.4 eV on average, nearly always too narrow, and 28 edges of absorption by as much, either way."]}, "run_times": {"this_property": ["Our DFT code, HSE06 single point with band energies (12 atoms, 3×3×3 k-mesh, bands at 8 k-points): 55 s on 16 vCPUs (AMD EPYC).", "Our DFT code, r²SCAN single point with independent-particle optics, 2 runs (12 atoms, 84 k-points): 41 s (1 k-point for the optics, 39 empty bands) and 9.5 min (60 empty bands, k·p interpolation between the k-points) on 4 vCPUs (Intel Xeon).", "Together these used 56 vCPU-minutes."]}}